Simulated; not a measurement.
{"formula": "Ca2ZrTiN4", "space_group": "P2/m", "property": "surface energy and band edges", "of": {"face": "(3 1 -1)", "termination": "Ca2ZrTiN4, with Ca2ZrTiN4 at 1.61 Å beneath it as cut"}, "method": {"name": "r²SCAN on a slab, with HSE06 for the band edges that are marked so", "program": "dft", "known_error": "In our tests on ten faces, ionisation energies were on average 0.4 eV off in HSE06 and 0.8 in r²SCAN, and up to 1.1 and 1.7 too low (MgO), and seven faces' affinities 0.3 and 0.4 eV off on average, and up to 0.9 and 1.2; the surface energy is untested."}, "notes": ["The slab is bare and stoichiometric. A learned potential (PET-OMat) chose its cut and starting positions, from which r²SCAN relaxed it, with its middle held. A reconstruction may have been missed."], "caution": "Some of these results are doubtful; see the notes after them.", "structure": {"cell": {"a": 5.572, "b": 3.227, "c": 5.831, "beta": 108.55}, "sites": [["Ca", "1a", 0, 0, 0], ["Ca", "1e", 0.5, 0.5, 0], ["Zr", "1f", 0, 0.5, 0.5], ["Ti", "1g", 0.5, 0, 0.5], ["N", "2m", 0.2465, 0, 0.7118], ["N", "2n", 0.2719, 0.5, 0.2912]], "relaxed_in": "r²SCAN", "starting_structure": "a calculated one from the Alexandria database", "slab": {"atoms": 88, "thickness_A": 17.7, "surface_cell": {"a": 6.66, "b": 9.28, "gamma": 92.6}}}, "values": {"surface_energy_J_per_m2": 1.74, "ionisation_energy_eV": 2.89, "electron_affinity_eV": 2.41, "ionisation_energy_hse06_eV": 3.2, "electron_affinity_hse06_eV": 2.14, "gap_at_face_eV": 0.47, "tensile_surface_stress_averaged_over_directions_N_per_m": 0.1, "outer_atoms_move_out_from_slab_middle_A": {"N": -0.04, "Zr": -0.16, "Ca": 0.22, "Ti": -0.34}}, "ground_state": {"method": "r²SCAN", "program": "dft", "energy_above_hull_meV_per_atom": 45, "magnetic_order": "none"}, "notes_on_the_results": {"notes": ["The surface energy isn't converged with thickness: a thinner slab gives 1.92 J/m².", "Relaxed in a learned potential, the crystal itself gains a little by distorting, which may have lowered this surface energy by up to 0.09 J/m².", "The surface stress isn't converged with thickness: a thinner slab gives 1.1 N/m.", "The cut breaks 13.0 Ca–N (2.42 to 2.49 Å), 6.5 Ti–N (2.15 to 2.17 Å) and 6.5 Zr–N (2.22 to 2.23 Å) bonds per nm², for the two new faces together.", "The remaining notes are on the crystal's structure and ground state.", "In r²SCAN, a gap as narrow as this crystal's is often half the real one, or less."]}, "run_times": {"this_property": ["The learned potential PET-OMat, first guess at the structure, which DFT may not use (8 atoms): 8 s on 4 vCPUs (Intel Xeon).", "The learned potential PET-OMat, screening and relaxations of candidate slabs, 3 runs (at most 128 atoms): from 1.9 min (1 face) to 5.2 min (13 faces) on 16 vCPUs (AMD EPYC), summing to 8.9 min.", "r²SCAN relaxation in a fixed cell, 6 runs (cell with vacuum): from 25 s (40 atoms, 28 k-points, 6 steps) to 56 s (88 atoms, 12 k-points, 8 steps) on 16 vCPUs, summing to 3.6 min.", "r²SCAN single point, 9 runs (cell with vacuum): from 7 s (40 atoms, 9 k-points) to 43 s (40 atoms, 25 k-points) on 16 vCPUs, summing to 3.4 min.", "r²SCAN single point, 4 runs: from 13 s (8 atoms, 360 k-points) to 50 s (8 atoms, 420 k-points) on 4 vCPUs (Intel Xeon), summing to 1.7 min.", "r²SCAN single point with band energies, 3 runs (cell with vacuum): from 34 s (40 atoms, 45 k-points, bands at 28 k-points) to 1.7 min (64 atoms, 25 k-points, bands at 20 k-points) on 16 vCPUs, summing to 3.4 min.", "r²SCAN single point with band energies, 2 runs (8 atoms, bands at 1 k-point): 7 s (150 k-points) and 9 s (250 k-points) on 4 vCPUs (Intel Xeon).", "HSE06 single point with band energies (8 atoms, 150 k-points, bands at 1 k-point): 18 s on 16 vCPUs (AMD EPYC).", "HSE06 single point, 3 runs (cell with vacuum): from 37 s (24 atoms, 15 k-points) to 3.0 min (56 atoms, 6 k-points) on 16 vCPUs, summing to 4.5 min.", "Together these used 6.6 vCPU-hours.", "These runs were for 3 cuts of its faces together."]}}